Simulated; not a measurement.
{"series": "SiCl(CH3)2* → SiClCH3* + CH3*, on the clean faces of conductors", "what_changes": "the face", "about": "These values are gathered from the members' own records, and the series may have further members that aren't given here. A pair of members is compared in the methods that have both. The methods disagree on it if two put it in opposite orders, each by more than any stated margin, and it's otherwise too close to tell if one is within that margin. Signs are counted likewise. A percentage is null where the mean size is within the margin. Agreement between methods doesn't show that they're right.", "quantities": [{"quantity": "the reaction's energy, in eV", "methods_and_checks": ["Plane-wave PAW DFT. rev-vdW-DF2 made the structures and vibrations, from starts that learned potentials proposed, and r²SCAN+rVV10, optB88-vdW and RPBE are single points on those structures. optB88-vdW is close kin to rev-vdW-DF2, so their agreement shows little, and RPBE has no dispersion, so it binds large fragments too weakly. A star marks what is adsorbed. Each fragment is alone in its cell on a clean face, where a film that grows is crowded and rough. Energies are electronic, with no zero-point energy unless they say so. Against 9 binding energies of H, O and small molecules on Ru, Rh and Ir, derived from measurements, the mean absolute error was 0.33 eV (29% of the mean size) in rev-vdW-DF2, 0.49 (43%) in r²SCAN+rVV10, 0.33 (29%) in optB88-vdW and 0.29 (25%) in RPBE. In rev-vdW-DF2, all of them were too strong. RPBE's error is mostly that of NH₃ and two alkanes, which it binds too weakly or not at all. In rev-vdW-DF2, 7 differences between them of over 0.2 eV (0.61 on average) were 25% off, and 100% had the right sign. So rev-vdW-DF2 missed our pass mark (0.2 eV and 25%, with differences under 50% off and 85% right in sign). Trends between faces are barely tested. No measured case had a halogen, a precursor or a large ligand, or was on Mo or a compound."], "members": [{"member": "Co(0001)", "rev-vdW-DF2": -0.06, "r²SCAN+rVV10": -0.02, "optB88-vdW": 0.09, "RPBE": 0.19}, {"member": "Cu(111)", "rev-vdW-DF2": 0.87, "r²SCAN+rVV10": 0.76, "optB88-vdW": 0.96, "RPBE": 0.96}, {"member": "Ir(111)", "rev-vdW-DF2": -0.31, "r²SCAN+rVV10": -0.38, "optB88-vdW": -0.23, "RPBE": -0.24}, {"member": "Ni(111)", "rev-vdW-DF2": -0.07, "r²SCAN+rVV10": -0.09, "optB88-vdW": 0.08, "RPBE": 0.17}, {"member": "Ru(0001)", "rev-vdW-DF2": -0.49, "r²SCAN+rVV10": -0.58, "optB88-vdW": -0.3, "RPBE": -0.23}, {"member": "W(110)", "rev-vdW-DF2": -0.12, "r²SCAN+rVV10": -0.26, "optB88-vdW": 0.01, "RPBE": -0.07}], "agreement": {"margin": 0.05, "all methods but RPBE": {"on_each_member's_sign": {"agree": 3, "disagree": 2, "too_close_to_tell": 1}, "on_each_pair's_order": {"agree": 13, "disagree": 0, "too_close_to_tell": 2}}, "all methods": {"on_each_member's_sign": {"agree": 3, "disagree": 2, "too_close_to_tell": 1}, "on_each_pair's_order": {"agree": 12, "disagree": 0, "too_close_to_tell": 3}}, "r²SCAN+rVV10 against rev-vdW-DF2": {"on_each_member's_sign": {"agree": 5, "disagree": 0, "too_close_to_tell": 1}, "on_each_pair's_order": {"agree": 13, "disagree": 0, "too_close_to_tell": 2}, "mean_difference": -0.065, "mean_absolute_difference_as_percent_of_the_mean_size": 24.5, "mean_absolute_difference_in_changes_between_members_as_percent_of_their_mean_size": 15.7}, "optB88-vdW against rev-vdW-DF2": {"on_each_member's_sign": {"agree": 3, "disagree": 2, "too_close_to_tell": 1}, "on_each_pair's_order": {"agree": 13, "disagree": 0, "too_close_to_tell": 2}, "mean_difference": 0.132, "mean_absolute_difference_as_percent_of_the_mean_size": 41.1, "mean_absolute_difference_in_changes_between_members_as_percent_of_their_mean_size": 9.9}, "RPBE against rev-vdW-DF2": {"on_each_member's_sign": {"agree": 4, "disagree": 2}, "on_each_pair's_order": {"agree": 12, "disagree": 0, "too_close_to_tell": 3}, "mean_difference": 0.16, "mean_absolute_difference_as_percent_of_the_mean_size": 50.0, "mean_absolute_difference_in_changes_between_members_as_percent_of_their_mean_size": 22.9}}}, {"quantity": "the barrier, as the rise from the reactants to the highest of them, the top and the products, in eV", "methods_and_checks": ["Plane-wave PAW DFT. rev-vdW-DF2 made the structures and vibrations, from starts that learned potentials proposed, and r²SCAN+rVV10, optB88-vdW and RPBE are single points on those structures. optB88-vdW is close kin to rev-vdW-DF2, so their agreement shows little, and RPBE has no dispersion, so it binds large fragments too weakly. A star marks what is adsorbed. Each fragment is alone in its cell on a clean face, where a film that grows is crowded and rough. Energies are electronic, with no zero-point energy unless they say so. Against 15 barriers of small molecules on Ru, Rh, Ir and NiAl, derived from measurements (three are those of functionals that match molecular beams, one of them RPBE), the mean absolute error was 0.41 eV (46% of the mean size) in rev-vdW-DF2, 0.50 (55%) in r²SCAN+rVV10, 0.35 (39%) in optB88-vdW and 0.16 (18%) in RPBE. On average rev-vdW-DF2 put the 7 from the gas 0.56 eV (77%) too low, the 5 splittings on the surface 0.29 eV (31%) too low and the 3 recombinations 0.28 eV (22%) too high. In rev-vdW-DF2, 29 differences between them of over 0.2 eV (0.87 on average) were 58% off, and 86% had the right sign. So rev-vdW-DF2 missed our pass mark (0.2 eV and 25%, with differences under 50% off and 85% right in sign). RPBE met it. Trends between faces are barely tested. No measured case had a halogen, a precursor or a large ligand, or was on Mo or a silicide."], "members": [{"member": "Co(0001)", "optB88-vdW": 0.63, "RPBE": 0.76}, {"member": "Cu(111)", "rev-vdW-DF2": 1.19, "r²SCAN+rVV10": 1.17, "optB88-vdW": 1.25, "RPBE": 1.31}, {"member": "Ir(111)", "rev-vdW-DF2": 0.5, "r²SCAN+rVV10": 0.43, "optB88-vdW": 0.62, "RPBE": 0.66}, {"member": "Ni(111)", "rev-vdW-DF2": 0.51, "r²SCAN+rVV10": 0.51, "optB88-vdW": 0.62, "RPBE": 0.72}, {"member": "Ru(0001)", "rev-vdW-DF2": 0.26, "r²SCAN+rVV10": 0.2, "optB88-vdW": 0.38, "RPBE": 0.47}, {"member": "W(110)", "note": "Further bonds part past its top.", "r²SCAN+rVV10": 0.55, "optB88-vdW": 0.57, "RPBE": 0.59}]}]}